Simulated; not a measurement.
{"formula": "C18H14CuN8", "space_group": "P-1", "property": "surface energy and band edges", "of": {"face": "(0 1 -1)", "termination": "N, with C (out of CH) at 1.10 Å, H (out of CH) at 1.76 Å, CH at 2.19 Å, N at 2.33 Å, CH at 2.46 Å and C2H at 3.01 Å beneath it as cut"}, "method": {"name": "r²SCAN+rVV10 on a slab", "program": "dft"}, "notes": ["The cut isn't flat, but goes round some atoms.", "The cut breaks 3.0 Cu–N (2.45 Å) bonds per nm², for the two new faces together.", "The remaining notes are on the crystal's structure and ground state.", "Without a U, the gap in r²SCAN+rVV10 of a compound with moments on an open d shell can be several times too narrow.", "r²SCAN+rVV10 can choose the wrong magnetic order, or give one to a crystal that really has none."], "caution": "Some of these results are doubtful; see the notes after them.", "values": {"surface_energy_J_per_m2": null, "ionisation_energy_eV": null, "electron_affinity_eV": null}, "structure": {"cell": {"a": 6.805, "b": 7.316, "c": 9.614, "alpha": 106.85, "beta": 105.08, "gamma": 95.49}, "sites": [["Cu", "1a", 0, 0, 0], ["C", "2i", 0.1962, 0.6362, 0.8927], ["C", "2i", 0.2005, 0.1882, 0.3321], ["C", "2i", 0.2349, 0.3255, 0.8718], ["C", "2i", 0.2729, 0.726, 0.3841], ["C", "2i", 0.2785, 0.6219, 0.2465], ["C", "2i", 0.3543, 0.2497, 0.4703], ["C", "2i", 0.4268, 0.074, 0.2021], ["C", "2i", 0.411, 0.8693, 0.6642], ["C", "2i", 0.4437, 0.7793, 0.5249], ["N", "2i", 0.1303, 0.7779, 0.9298], ["N", "2i", 0.206, 0.1734, 0.8873], ["N", "2i", 0.2343, 0.1007, 0.1992], ["N", "2i", 0.277, 0.4873, 0.8454], ["H", "2i", 0.0433, 0.2084, 0.3247], ["H", "2i", 0.1318, 0.7786, 0.3957], ["H", "2i", 0.1455, 0.5932, 0.1476], ["H", "2i", 0.3159, 0.3185, 0.5734], ["H", "2i", 0.2607, 0.9011, 0.6703], ["H", "2i", 0.45, 0.0019, 0.0941], ["H", "2i", 0.4128, 0.5624, 0.227]], "relaxed_in": "r²SCAN+rVV10", "starting_structure": "a measured one from the Crystallography Open Database", "slab": {"atoms": 123, "thickness_A": 19.7, "surface_cell": {"a": 6.81, "b": 10.26, "gamma": 71.8}}}, "ground_state": {"method": "r²SCAN+rVV10", "program": "dft", "energy_above_hull_meV_per_atom": 297, "magnetic_order": "ferromagnetic", "kind_of_order_is_decided_in_this_method": false}, "notes_on_the_results": {"notes": ["More than 3.5 Å below the face, neighbouring atoms move 1.0 Å against each other as the slab relaxes, so it may no longer be a piece of this crystal. So its figures are unreliable, and none is given as a value.", "The slab is bare and stoichiometric. A learned potential (PET-OMat) chose its cut, and r²SCAN+rVV10 relaxed it from the crystal's own positions, with its middle held.", "The remaining notes are on the crystal's structure and ground state.", "Its volume ends 8% smaller and its cell's a ends 6% shorter than in the measured structure from which it began. The calculation leaves out thermal and zero-point expansion.", "The magnetic order is undecided, since the lowest states are too close to rank with confidence."], "on_the_method": {"known_error": "None applies, since it gives no value."}}, "run_times": {"this_property": ["The learned potential PET-OMat, first guess at the structure, which DFT may not use (41 atoms): 19 s on 4 vCPUs (Intel Xeon).", "The learned potential PET-OMat, screening and relaxations of candidate slabs, 6 runs: from 8 s (at most 96 atoms) to 17 min (at most 200 atoms, 7 faces) on 16 vCPUs (AMD EPYC), summing to 54 min.", "r²SCAN+rVV10 relaxation in a fixed cell, 5 runs (spin-polarised, cell with vacuum): from 1.9 min (82 atoms, 6 k-points, 17 steps) to 6.4 min (164 atoms, 4 k-points, 17 steps) on 16 vCPUs (AMD EPYC), summing to 18 min.", "r²SCAN+rVV10 single point, 9 runs (spin-polarised): from 15 s (41 atoms, 36 k-points) to 82 s (164 atoms, 4 k-points, cell with vacuum) on 16 vCPUs (AMD EPYC), summing to 5.5 min.", "r²SCAN+rVV10 single point with band energies, 3 runs (spin-polarised): from 9 s (41 atoms, 18 k-points, bands at 1 k-point) to 2.4 min (123 atoms, 9 k-points, bands at 17 k-points, cell with vacuum) on 16 vCPUs (AMD EPYC), summing to 4.2 min.", "HSE06 single point with band energies (41 atoms, 18 k-points, bands at 1 k-point, spin-polarised): 37 s on 16 vCPUs (AMD EPYC).", "HSE06 single point (82 atoms, 4 k-points, spin-polarised, cell with vacuum): 74 s on 16 vCPUs (AMD EPYC).", "Together these used 22 vCPU-hours.", "These runs were for 3 cuts of its faces together."]}}